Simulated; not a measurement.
{"formula": "SrSbAs", "space_group": "P2_1/m", "property": "Mössbauer parameters", "of": {"nucleus": "121Sb"}, "method": {"name": "r²SCAN+rVV10", "program": "dft", "known_error": "In our tests its isomer shifts missed 16 measured ones by 0.5 mm/s on average, and its quadrupole couplings missed 83 measured ones of various elements, three of them Sb's, by 10% in the median."}, "notes": ["The parameters are for atoms at rest. Velocities are for the γ ray of 37.13 keV. The coupling is eQVzz, for the ground level's tabulated quadrupole moment Q of −543 mb (Stone, IAEA, INDC(NDS)-0833, 2021).", "The isomer shift is against InSb, from the density at the nucleus by a straight line that is fitted to the measured shifts of 16 sites. In our tests that line put InSb itself at +0.47 mm/s, and not at zero. How well it ranks similar crystals hasn't been tested.", "Spin–orbit coupling is left out, which can move the gradients at and beside Sb. In our tests it moved some heavy elements' by next to nothing, and Bi's in Bi₂Se₃ by over half."], "values": {"sites": {"Sb": {"isomer_shift_mm_per_s": -1.21, "quadrupole_coupling_mm_per_s": 17.35, "Vzz_1e21_V_per_m2": -39.6, "asymmetry": 0.12, "Vzz_axis": "at 87° to its shortest bond (to Sb)"}}}, "structure": {"cell": {"a": 4.493, "b": 4.236, "c": 9.226, "beta": 102.56}, "sites": [["Sr", "2e", 0.0885, 0.25, 0.1992], ["Sb", "2e", 0.7122, 0.25, 0.4875], ["As", "2e", 0.4668, 0.25, 0.9217]], "relaxed_in": "r²SCAN+rVV10", "starting_structure": "a calculated one, made by putting other elements into a structure from the Materials Project or the Crystallography Open Database and relaxing it with the learned potential PET-OMat"}, "ground_state": {"method": "r²SCAN+rVV10", "program": "dft", "energy_above_hull_meV_per_atom": 0, "magnetic_order": "none"}, "notes_on_the_results": {"notes": ["By Löwdin's projections, Sb's valence shell holds 1.63 s and 3.40 p electrons, of which the p orbital along the axis of Vzz holds 1.43 electrons, and the two across it 0.99 each on average. These counts move charge from anions to cations, so they compare only between sites with like neighbours, and to about 0.03 electron. In our tests such counts followed large changes of a gradient, but not always those of about 10%. In a few test crystals an s electron was worth about −19 mm/s of shift, and a p electron +1."]}, "run_times": {"this_property": ["r²SCAN+rVV10 single point with electric field gradients, 2 runs (6 atoms): 13 s (1,120 k-points) and 22 s (2,310 k-points) on 16 vCPUs (AMD EPYC).", "r²SCAN+rVV10 single point (6 atoms, 528 k-points): 11 s on 16 vCPUs (AMD EPYC).", "Together these used 12 vCPU-minutes."]}}